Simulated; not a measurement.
{"formula": "ThAu2Si2", "space_group": "I4/mmm", "property": "optical response and colour of a metal", "method": {"name": "r²SCAN", "program": "dft", "known_error": "In our tests on 21 metals, its reflectance near 633 nm missed the measured one by 4 percentage points in the median, but by 19 to 28 in copper, TiN and AuAl₂, and in an earlier test by 38 in VN."}, "notes": ["The spectrum is that of independent particles, without local fields or spin–orbit coupling. The free electrons' damping isn't calculated, but taken as 0.1 eV. The transitions between bands are smeared by 0.1 eV, and their lifetimes, which would smooth peaks and dips, are left out.", "A reflectance is a flat surface's at normal incidence, and the colour is that of its mirror reflection in daylight. They and ε are means over polarisations. The film is free-standing and has that mean ε, and the sunlight is AM1.5G. The sphere is far smaller than the wavelength, and a value for a range is a mean over photon energy.", "r²SCAN puts the filled d bands of Au too high, so any transitions from them begin too low, in a true metal by some tenths of an eV.", "The lowest plasmon is taken as the first energy at which ε₁ rises through zero with an ε₂ under 2, or under 5 if that zero is sharp. The strongest peak of energy loss can lie far higher. Over 8 eV ε₁ often grazes zero, so the plasmon can be many eV wide, and another zero could have counted. Its energy hasn't been tested against measurement."], "structure": {"cell": {"a": 4.355, "c": 10.098}, "sites": [["Th", "2a", 0, 0, 0], ["Au", "4d", 0, 0.5, 0.25], ["Si", "4e", 0, 0, 0.3855]], "relaxed_in": "r²SCAN", "starting_structure": "a calculated one from the Materials Project"}, "values": {"unscreened_plasma_energy_of_free_electrons_eV": 4.26, "least_unscreened_plasma_energy_over_polarisations_eV": 3.57, "polarisation_of_plasmon_and_onset": "across c", "lowest_plasmon_eV": 13.91, "interband_onset_eV": null, "reflectance_percent": {"450 nm": 55, "550 nm": 55, "633 nm": 53, "650 nm": 53}, "permittivity_at_633_nm": {"ε1": 7.1, "ε2": 23}, "interband_ε2": {"0.5 eV": 26, "0.75 eV": 26, "1 eV": 32, "1.25 eV": 25, "1.5 eV": 21, "2 eV": 23, "3 eV": 17, "5 eV": 9.3}, "colour_CIELAB": {"L*": 79, "a*": -2, "b*": 0, "C*": 2}, "sunlight_absorbed_by_an_opaque_piece_percent": 44, "daylight_through_a_10_nm_film_percent": 18, "width_of_hyperbolic_range_eV": 0.0, "absorption_of_a_small_sphere_in_water_um2_per_um3": {"400 to 700 nm": 12, "700 to 1350 nm": 5.1}, "mean_interband_ε2_from_800_to_2500_nm": 26}, "ground_state": {"method": "r²SCAN", "program": "dft", "energy_above_hull_meV_per_atom": 2, "magnetic_order": "none"}, "notes_on_the_results": {"notes": ["The free electrons' plasma energy is 4.26 eV (4.6 across c and 3.6 along c). The plasmon is given for light polarised across c, where the crystal conducts best. That polarisation's ε₁ first rises through zero at 1.02 eV, but with an ε₂ of 22 that is too damped to count as a plasmon. The lowest zero that is sharp, or has little loss, is the plasmon at 13.91 eV.", "Up to 8 eV, the mean ε₂ of the transitions between bands has local peaks of 33 at 1.0 eV and 10 at 5.9 eV. For light polarised across c, the ε₂ of the transitions between bands is already over 1 at 0.3 eV, the lowest energy that is looked at, so no onset is given. A clear window, in which it stays under 1 just above the plasmon, is looked for only where the plasmon lies under 5 eV.", "At 633 nm, by axis, ε is 11 + 24i across c and −0.59 + 21i along c. Depending on the polarisation, it reflects 52% across c and 55% along c, a contrast of 3 points.", "Between 0.5 and 5 eV, a small sphere of it in water absorbs with its most prominent peak at 4.47 eV, where its cross-section for each volume is 56 μm² per μm³ and ε is −1.0 + 7.3i for the polarisation that absorbs most. The sphere's plasmon needs ε₁ near −3.5 and a small ε₂.", "From 1.12 eV to 2.10 eV, ε₁ is negative for one polarisation and positive for another, and that is the widest of several such stretches. But to count as hyperbolic it has to be larger in size than ε₂ in both, and no such range is 0.05 eV wide. Within that stretch it comes nearest at 1.48 eV, where ε is 9.9 + 18i across c and −4.2 + 30i along c."]}, "run_times": {"this_property": ["r²SCAN single point with independent-particle optics (5 atoms, 600 k-points, 41 empty bands): 3.5 min on 4 vCPUs (AMD EPYC)."]}}